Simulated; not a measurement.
{"formula": "Pb3ZrTi2O9", "space_group": "Pmm2", "property": "dielectric response", "method": {"name": "r²SCAN perturbation theory, at 0 K", "program": "dft", "known_error": "In our tests of r²SCAN on salts of Pb or Bi, without spin–orbit coupling, the static permittivity was typically 17% from the measured one and up to 68% (12 crystals), and no electronic permittivity under 10 was compared with a measurement."}, "notes": ["r²SCAN can greatly overstate the polar distortion of a salt of Pb or Bi, and the frequencies and the static permittivity may then be well off.", "The indices and the reflectance, at normal incidence, hold well below the gap and above the vibrations, and the polarisability is by Clausius and Mossotti's relation. A single permittivity is a mean over directions, and the single index and the reflectance follow from the mean electronic permittivity. The principal indices are listed lowest first, and the birefringence is their spread.", "Tensors have x along a and y in the plane of a and b, and a Born tensor is that of the atom at its site's listed position, with a row for each direction of the field. An element's sites are numbered in the structure's order.", "The listed frequencies are harmonic, at Γ and transverse, with each degenerate set given once. Stability away from Γ wasn't calculated.", "The static permittivity is for a cell that keeps its shape, so it leaves out any part from a piezoelectric strain.", "The remaining notes are on the crystal's structure and ground state.", "The gap in r²SCAN is typically 20 to 30% too narrow, by our tests."], "structure": {"cell": {"a": 3.965, "b": 11.792, "c": 4.367}, "sites": [["Pb", "1a", 0, 0, 0], ["Pb", "2g", 0, 0.3251, 0.0011], ["Zr", "1d", 0.5, 0.5, 0.5586], ["Ti", "2h", 0.5, 0.1622, 0.5511], ["O", "1b", 0, 0.5, 0.6613], ["O", "1c", 0.5, 0, 0.6529], ["O", "1d", 0.5, 0.5, 0.1114], ["O", "2g", 0, 0.1625, 0.6438], ["O", "2h", 0.5, 0.163, 0.1517], ["O", "2h", 0.5, 0.3231, 0.6486]], "relaxed_in": "r²SCAN", "starting_structure": "a calculated one from the Materials Project"}, "values": {"static_permittivity": 84.0, "electronic_permittivity": 5.84, "ionic_permittivity": 78.2, "refractive_index": 2.42, "principal_refractive_indices": [2.373, 2.433, 2.442], "birefringence": 0.069, "reflectance_below_the_gap": 0.172, "electronic_polarisability_Å3_per_formula_unit": 30.1, "static_permittivity_tensor": [[131, 0, 0], [0, 102, 0], [0, 0, 18.3]], "electronic_permittivity_tensor": [[5.92, 0, 0], [0, 5.96, 0], [0, 0, 5.63]], "born_charges_e": [{"site": "Pb1", "mean": 3.47, "tensor": [[3.62, 0, 0], [0, 3.53, 0], [0, 0, 3.27]]}, {"site": "Pb2", "mean": 3.55, "tensor": [[3.74, 0, 0], [0, 3.83, 0.09], [0, -0.16, 3.07]]}, {"site": "Zr", "mean": 5.69, "tensor": [[5.63, 0, 0], [0, 5.8, 0], [0, 0, 5.65]]}, {"site": "Ti", "mean": 5.28, "tensor": [[5.45, 0, 0], [0, 5.47, -0.02], [0, 0.08, 4.93]]}, {"site": "O1", "mean": -3.13, "tensor": [[-4.52, 0, 0], [0, -2.78, 0], [0, 0, -2.1]]}, {"site": "O2", "mean": -3.09, "tensor": [[-2.63, 0, 0], [0, -4.66, 0], [0, 0, -1.99]]}, {"site": "O3", "mean": -2.97, "tensor": [[-2.21, 0, 0], [0, -2.51, 0], [0, 0, -4.18]]}, {"site": "O4", "mean": -3.06, "tensor": [[-4.49, 0, 0], [0, -2.59, -0.04], [0, 0.01, -2.09]]}, {"site": "O5", "mean": -2.66, "tensor": [[-2.0, 0, 0], [0, -1.83, 0.01], [0, 0.02, -4.14]]}, {"site": "O6", "mean": -3.1, "tensor": [[-2.64, 0, 0], [0, -4.57, -0.2], [0, -0.18, -2.09]]}], "infrared_active_frequencies_cm-1": [47, 64, 65, 68, 68, 90, 94, 119, 144, 154, 168, 178, 196, 213, 235, 241, 253, 269, 285, 287, 289, 295, 303, 317, 319, 364, 383, 447, 458, 486, 523, 567, 615, 659, 690, 732, 734], "permittivity_that_each_adds": [4.14, 0.02, 10.4, 26.3, 14.0, 0.06, 0.02, 0.02, 0.25, 0.03, 1.7, 10.5, 3.48, 1.21, 1.95, 0.02, 0.46, 0.0, 0.02, 0.01, 0.05, 0.19, 0.14, 0.53, 0.01, 0.04, 0.86, 0.05, 0.15, 0.0, 0.73, 0.14, 0.25, 0.0, 0.24, 0.0, 0.19], "other_optical_frequencies_cm-1": [43, 121, 221, 286, 433], "highest_polar_longitudinal_frequency_cm-1": 822}, "ground_state": {"method": "r²SCAN", "program": "dft", "energy_above_hull_meV_per_atom": 23, "magnetic_order": "none"}, "notes_on_the_results": {"notes": ["Of the 78.2 that the ions add to the mean permittivity, 26.3 comes from the vibration at 68 cm⁻¹ (kinetic energy 42% O, 34% Pb and 23% Zr), 14.0 from that at 68 cm⁻¹ (57% Pb and 30% O) and 10.5 from that at 178 cm⁻¹ (52% O, 36% Ti and 11% Zr). The lowest vibration that adds 0.1 or more is at 47 cm⁻¹ (94% Pb), and adds 4.14. The polar vibrations' mean frequency, weighted by what each adds and taken over inverse squares, is 76 cm⁻¹.", "The lowest optical vibration's kinetic energy is 97% Pb, and the highest one's 85% O and 14% Ti."]}, "run_times": {"this_property": ["r²SCAN DFPT Γ-point phonons, permittivity and Born charges with their ground state (15 atoms, 72 k-points, further k-points of its own for the field's response): 53 s on 16 vCPUs (AMD EPYC).", "r²SCAN DFPT Γ-point phonons with their ground state (15 atoms, 288 k-points): 2.2 min on 16 vCPUs (AMD EPYC).", "Together these used 49 vCPU-minutes."]}}